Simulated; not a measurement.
{"formula": "WRhPt6", "space_group": "I4/mmm", "property": "Bader charges", "method": {"name": "r²SCAN, with Bader's analysis of the density", "program": "our DFT code", "known_error": "In our tests on over 100 crystals, our DFT code's and VASP's mean charges of an element differed by 0.01 e in the median, and by about 0.3 e at most, in perchlorates, where our DFT code's match a calculation with all the electrons."}, "notes": ["Sites are numbered by element in the order of the structure's list, and are given only where an element's atoms differ by 0.05 e or more.", "A Bader charge is not an oxidation state: in a salt it's usually smaller, and in an alloy it also counts how the atoms share the space.", "Our own script averages the atoms' charges, and gives any maximum of the density on a bond between two like atoms of a non-metal or metalloid to those atoms.", "Electrons between the atoms, as in an electride, count as an atom's unless the density has a maximum there.", "The values leave out spin–orbit coupling."], "structure": {"cell": {"a": 3.933, "c": 15.628}, "sites": [["W", "2a", 0, 0, 0], ["Rh", "2b", 0, 0, 0.5], ["Pt", "4e", 0, 0, 0.2535], ["Pt", "8g", 0, 0.5, 0.1183]], "relaxed_in": "r²SCAN", "starting_structure": "a calculated one from the Alexandria database"}, "values": {"mean_charges_e": {"W": 1.44, "Rh": -0.03, "Pt": -0.23}, "charges_of_unlike_sites_e": {"Pt1": -0.1, "Pt2": -0.3}, "mean_basin_volumes_Å3": {"W": 12.2, "Rh": 13.3, "Pt": 15.9}}, "ground_state": {"method": "r²SCAN", "program": "our DFT code", "energy_above_hull_meV_per_atom": 37, "magnetic_order": "none"}, "run_times": {"this_property": ["Our DFT code, r²SCAN single point with Bader charges (8 atoms, 800 k-points): 22 s on 4 vCPUs (AMD EPYC)."]}}